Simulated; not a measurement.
{"formula": "SrCa2Ag9", "space_group": "R-3m", "property": "relaxed structure and formation energy", "method": {"name": "r²SCAN", "program": "dft", "known_error": "On alloys and other crystals with few anions or none in our tests, it missed measured formation enthalpies by 0.05 eV per atom and volumes by 1.5% on average. Its competing phases and elements may have used any of our builds. Put on one zero, their energies agreed within 0.13 meV per atom in nine of ten, but about one magnetic run in fifty ended in another state."}, "notes": ["A learned potential took the relaxation's first steps, and DFT finished it. No distortion of lower symmetry was looked for, except any that an order of spins or orbitals brings, so the crystal may be unstable against one.", "The hull is built from a list of measured and predicted phases of these elements, in the same method. Most of those were relaxed by a learned potential and then loosely by DFT, which in a few left the potential's cell as it was.", "In our tests the cohesive energies of 22 transition metals missed by 0.4 eV per atom on average, and a compound carries its elements' errors in proportion.", "The states at the Fermi level are averaged over about 0.1 eV.", "A label such as Ag1 counts that element's sites, in the structure's order.", "The formation energy is relative to fcc Sr (ferromagnetic in r²SCAN, unlike the real metal; the moments lower that metal by about 8 meV per Sr atom), fcc Ca and fcc Ag.", "Our list of phases has no other structure of this formula, so none was compared."], "values": {"formation_energy_eV_per_atom": -0.229, "energy_above_hull_meV_per_atom": 6, "cohesive_energy_eV_per_atom": 2.88, "band_gap_eV": 0.0, "states_at_fermi_level_per_eV_per_atom": 0.32, "unenhanced_sommerfeld_coefficient_mJ_per_K2_per_mol_of_atoms": 0.74, "density_g_per_cm3": 7.25, "volume_Å3_per_atom": 21.73, "magnetic_order": "none", "dimensions_of_bonding": 3, "is_polar": false, "nearest_neighbours_Å": {"Ag–Ag": 2.82, "Ca–Ag": 3.28, "Sr–Ag": 3.3}, "neighbours": {"Sr": "18 Ag (6 at 3.30 and 12 at 3.69 Å) and 2 Ca at 3.96 Å", "Ca": "12 Ag (6 at 3.28, 3 at 3.36 and 3 at 3.37 Å), 3 Ca at 3.55 Å and 1 Sr at 3.96 Å", "Ag1": "6 Ag at 2.82 Å and 6 Ca at 3.36 Å [icosahedron]", "Ag2": "9 Ag (3 at 2.84, 3 at 2.87 and 3 at 3.30 Å) and 3 Sr at 3.30 Å", "Ag3": "7 Ag (1 at 2.82, 3 at 2.84 and 3 at 2.87 Å), 3 Ca (2 at 3.28 and 1 at 3.37 Å) and 2 Sr at 3.69 Å [icosahedron]"}, "lowest_mixture_of_other_formulas": [{"formula": "Ca2Ag7", "space_group": "Cmcm", "share_of_atoms": 0.75, "formation_energy_eV_per_atom": -0.218, "structure_is_from": "the Materials Project"}, {"formula": "SrAg2", "space_group": "Imma", "share_of_atoms": 0.25, "formation_energy_eV_per_atom": -0.287, "structure_is_from": "the Materials Project"}], "energy_above_that_mixture_meV_per_atom": 6}, "structure": {"cell": {"a": 5.71, "c": 27.705}, "sites": [["Sr", "3a", 0, 0, 0], ["Ca", "6c", 0, 0, 0.1429], ["Ag", "3b", 0, 0, 0.5], ["Ag", "6c", 0, 0, 0.333], ["Ag", "18h", 0.1656, 0.8344, 0.249]], "relaxed_in": "r²SCAN", "before_relaxation": {"source": "a calculated one from the Alexandria database", "space_group": "R-3m", "cell": {"a": 5.771, "c": 28.014}, "sites": [["Sr", "3a", 0, 0, 0], ["Ca", "6c", 0, 0, 0.1429], ["Ag", "3b", 0, 0, 0.5], ["Ag", "6c", 0, 0, 0.3331], ["Ag", "18h", 0.1653, 0.8347, 0.2488]]}}, "notes_on_the_results": {"notes": ["The relaxed crystal is itself among the listed phases, one from Alexandria.", "No lower state came from starting with parallel spins."]}, "run_times": {"relaxation_and_ground_state": ["The learned potential PET-MAD, first guess at the structure, which DFT may not use (12 atoms): 12 s on 4 vCPUs (AMD EPYC).", "r²SCAN single point, 5 runs (12 atoms): from 20 s (32 k-points, spin-polarised) to 44 s (392 k-points) on 4 vCPUs (Intel Xeon), summing to 2.6 min.", "r²SCAN relaxation, 2 runs (12 atoms, 5 steps): 11 s (196 k-points) and 17 s (392 k-points) on 16 vCPUs (AMD EPYC).", "r²SCAN single point with band energies (12 atoms, 196 k-points, bands at 98 k-points): 17 s on 16 vCPUs (Intel Xeon).", "Together these used 23 vCPU-minutes."]}}